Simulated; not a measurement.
{"formula": "FeBeSi", "space_group": "I4mm", "property": "electric field gradients and quadrupole couplings", "method": {"name": "r²SCAN", "program": "dft", "known_error": "In our tests on 74 crystals, 83 quadrupole couplings of various elements lay typically 10% from the measured ones, and within 25% four times in five, though small ones can be far off."}, "notes": ["The gradients are for atoms at rest. Vzz is the tensor's principal value of largest size. A coupling is the size of eQVzz/h, for the isotope's tabulated quadrupole moment Q (Stone, IAEA, INDC(NDS)-0833, 2021).", "The remaining notes are on the crystal's structure and ground state.", "r²SCAN puts the magnetic metals Cr, Fe and Co too low in energy beside many of their compounds, so one that has been made can seem unstable, most of all where that element is among its competing phases.", "In an intermetallic compound, boride, carbide or silicide of a transition metal, the gap in r²SCAN can be too wide as well as too narrow."], "values": {"sites": {"Fe": {"Vzz_1e21_V_per_m2": -8.42, "asymmetry": 0.0}, "Be": {"Vzz_1e21_V_per_m2": -0.13, "asymmetry": 0.0, "Vzz_axis": "along c (along its bonds to Fe and Si)", "isotope": "9Be", "quadrupole_coupling_size_MHz": 0.166, "highest_NQR_line_MHz": 0.083}, "Si": {"Vzz_1e21_V_per_m2": -3.72, "asymmetry": 0.0}}}, "structure": {"cell": {"a": 2.795, "c": 7.325}, "sites": [["Fe", "2a", 0, 0, 0], ["Be", "2a", 0, 0, 0.3437], ["Si", "2a", 0, 0, 0.6693]], "relaxed_in": "r²SCAN", "starting_structure": "a calculated one from the Alexandria database"}, "ground_state": {"method": "r²SCAN", "program": "dft", "energy_above_hull_meV_per_atom": 17, "magnetic_order": "none"}, "notes_on_the_results": {"notes": ["The remaining notes are on the crystal's structure and ground state.", "The crystal lies 17 meV per atom above another structure of this formula, one from Alexandria in space group Fdd2."]}, "run_times": {"this_property": ["r²SCAN single point with electric field gradients (3 atoms, 1,600 k-points): 8 s on 4 vCPUs (Intel Xeon)."]}}